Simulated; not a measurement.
{"material": "Co(0001) on Ti-ended Ti₂SC(0001) (211 MAX structure)", "family": "metal films on conducting carbides and nitrides", "design": {"metal": "Co(0001)", "substrate": "Ti2SC(0001):Ti"}, "interface": "Co(0001) on Ti-ended Ti₂SC(0001) (211 MAX structure)", "metal_structure": "hcp", "model": "A clean film on a clean face, at 0 K. It is strained to a common cell with at least six of its atoms to a layer, and never to a smaller one or a multiple of that, even where the two lattices match, so it usually meets the face at many different sites. The work of adhesion is the work to part them, or twice the metal's surface energy if that is less. The contact angle follows from it by the Young–Dupré equation.", "method": "r²SCAN+rVV10 with PAW at 450 eV, in the DFT code. The learned potential PET-MAD searched for the face's reconstruction and the film's placing, and DFT relaxed the lowest that it found, with the ceramic's lower half held and the film's outer layers rigid. There is no dipole correction. Each material's crystal and surface energy, and an insulator's band edges, were calculated once beforehand, and aren't among this design's timed runs.", "check_against_measurements": {"summary": "The work of adhesion was compared with published wetting, mostly read at second hand (Samsonov 1980, Xiao 1996, Nicholas 1998, Frage 2002, and others). Nearly all is of liquid drops, whose works were divided by 0.78, the median ratio of the liquids' measured tensions to the calculated surface energies. Only six pairs on these crystals were scored, too few for a verdict. Changes between Ag, Cu, Co and Ni on TiN were 0.89 J/m² off, against 1.68 for predicting none. The one change of substrate was 2.7 J/m² off, against a single doubtful angle for Co on ZrN, so the least change is supported only for a change of metal. On TiN and TiC, Ag, Cu, Co and Sn came out 0.5 to 1.2 J/m² too high. Pairs that reacted in the laboratory or were disputed were left out, though some are allowed here, such as Co on TiC. The angle was not scored, and the height is unchecked. Those six are all on the rock salt structure. Two that were found later, Cu on Mo₂C and Ag on Ti₂SnC, were missed by 0.1 and 0.2 J/m². The second was calculated to wet fully, so its value is just twice silver's surface energy. The other structures are unchecked, as are films of Sb, Bi and compounds.", "properties": {"work of adhesion": {"bar": "missed, with an error in a change of 1.30 J/m² where at most 0.45 was allowed, on 4 independent changes where 8 were needed", "least_change_taken_as_resolved": "1.5 J/m²"}}}, "warnings": ["This face's ending names its highest atoms, or an ionic crystal's highest cation, which needn't make up its whole outer plane.", "The pair was screened for reactions by a potential with no spin, which can miss this metal's."], "work_of_adhesion_J_per_m2": 4.61, "work_to_part_J_per_m2": 4.61, "work_to_part_before_sides_relax_J_per_m2": 4.78, "work_to_part_by_PET_MAD_J_per_m2": 5.39, "given_back_as_sides_relax_J_per_m2": {"film": 0.1, "ceramic": 0.07}, "contact_angle_degrees": 36, "metal_surface_energy_J_per_m2": 2.55, "ceramic_surface_energy_mean_of_both_faces_J_per_m2": 2.76, "first_layer_above_highest_ceramic_atom_angstrom": 2.23, "first_layer_to_nearest_ceramic_atom": {"Co–S": {"least_angstrom": 6.26, "mean_angstrom": 6.28, "film_atoms": 12, "film_atoms_near_the_least": 12, "near_means_within_angstrom": 0.35}, "Co–Ti": {"least_angstrom": 2.42, "mean_angstrom": 2.55, "film_atoms": 12, "film_atoms_near_the_least": 12, "near_means_within_angstrom": 0.35}, "Co–C": {"least_angstrom": 3.34, "mean_angstrom": 3.54, "film_atoms": 12, "film_atoms_near_the_least": 11, "near_means_within_angstrom": 0.35}}, "in_the_top_angstrom_of_a_cell_of_the_bare_face": "1 Ti", "area_angstrom2": 61.9, "film_principal_strains": [-0.0097, -0.0097], "angle_as_laid_between_film_shortest_in_plane_bond_and_face_shortest_repeat_degrees": 10.9, "k_mesh": [4, 4, 1], "crystals": ["Ti₂SC is indexed in P63/mmc, with a = 3.195 Å, c = 11.201 Å, as DFT relaxed it. It started from the Crystallography Open Database's entry 9008971, which PET-MAD relaxed first."], "structure_relaxed_by_PET_MAD": {"cell_angstrom": [[1.598, -8.302, 0.0], [7.989, -2.767, 0.0], [0.0, 0.0, 28.556]], "elements": ["S", "S", "S", "S", "S", "S", "S", "Ti", "Ti", "Ti", "Ti", "Ti", "Ti", "Ti", "C", "C", "C", "C", "C", "C", "C", "Ti", "Ti", "Ti", "Ti", "Ti", "Ti", "Ti", "S", "S", "S", "S", "S", "S", "S", "Ti", "Ti", "Ti", "Ti", "Ti", "Ti", "Ti", "C", "C", "C", "C", "C", "C", "C", "Ti", "Ti", "Ti", "Ti", "Ti", "Ti", "Ti", "Co", "Co", "Co", "Co", "Co", "Co", "Co", "Co", "Co", "Co", "Co", "Co", "Co", "Co", "Co", "Co", "Co", "Co", "Co", "Co", "Co", "Co", "Co", "Co", "Co", "Co", "Co", "Co", "Co", "Co", "Co", "Co", "Co", "Co", "Co", "Co", "Co", "Co", "Co", "Co", "Co", "Co", "Co", "Co", "Co", "Co", "Co", "Co"], "positions_angstrom": [[6.39, -7.38, 5.5], [3.195, -7.38, 5.5], [4.793, -4.612, 5.5], [1.597, -4.612, 5.5], [3.195, -1.845, 5.5], [7.988, -4.612, 5.5], [7.988, -10.147, 5.5], [4.792, -6.457, 7.004], [1.597, -6.457, 7.004], [3.194, -3.69, 7.004], [7.988, -6.457, 7.004], [1.597, -0.922, 7.004], [6.39, -3.69, 7.004], [6.39, -9.224, 7.004], [7.988, -8.302, 8.258], [4.793, -8.302, 8.258], [6.391, -5.534, 8.258], [3.195, -5.534, 8.258], [4.793, -2.767, 8.258], [1.597, -2.767, 8.258], [9.586, -11.069, 8.258], [6.391, -7.38, 9.351], [3.196, -7.38, 9.351], [4.793, -4.612, 9.351], [1.598, -4.612, 9.351], [3.196, -1.845, 9.351], [7.989, -4.612, 9.351], [7.989, -10.147, 9.351], [4.79, -6.463, 11.059], [1.602, -6.46, 11.058], [3.194, -3.693, 11.055], [7.988, -6.46, 11.061], [1.596, -0.92, 11.059], [6.391, -3.693, 11.053], [6.389, -9.226, 11.054], [6.389, -7.385, 12.76], [3.196, -7.381, 12.791], [4.79, -4.625, 12.756], [1.6, -4.614, 12.758], [3.185, -1.841, 12.759], [7.989, -4.616, 12.756], [7.997, -10.146, 12.752], [7.977, -8.307, 13.865], [4.783, -8.319, 13.907], [6.396, -5.531, 13.867], [3.211, -5.54, 13.904], [4.793, -2.774, 13.846], [1.6, -2.777, 13.868], [-0.009, 0.013, 13.895], [4.85, -6.465, 15.066], [1.571, -6.408, 15.062], [3.2, -3.663, 15.046], [7.992, -6.465, 15.04], [1.55, -0.97, 15.065], [6.368, -3.702, 15.041], [6.419, -9.256, 15.046], [9.939, -9.77, 17.258], [11.533, -11.556, 17.278], [13.886, -11.085, 17.173], [10.743, -13.877, 17.099], [13.123, -13.386, 17.099], [15.531, -12.987, 17.085], [12.296, -15.77, 17.16], [14.665, -15.282, 17.096], [9.152, -12.042, 17.148], [13.879, -17.58, 17.289], [16.275, -17.096, 17.112], [9.908, -16.22, 17.102], [8.837, -10.68, 19.112], [10.456, -12.527, 19.122], [12.871, -12.046, 19.127], [9.65, -14.808, 19.072], [12.048, -14.352, 19.082], [14.443, -13.886, 19.05], [11.222, -16.656, 19.118], [13.631, -16.171, 19.126], [16.037, -15.727, 19.08], [11.243, -10.201, 19.183], [15.256, -18.019, 19.132], [15.241, -11.584, 19.081], [9.916, -9.738, 21.052], [11.513, -11.582, 21.052], [13.91, -11.121, 21.052], [10.714, -13.888, 21.052], [13.111, -13.427, 21.052], [15.508, -12.966, 21.052], [12.312, -15.733, 21.052], [14.709, -15.272, 21.052], [9.117, -12.044, 21.052], [13.91, -17.578, 21.052], [16.306, -17.117, 21.052], [9.916, -16.195, 21.052], [8.85, -10.66, 23.056], [10.448, -12.505, 23.056], [12.845, -12.044, 23.056], [9.649, -14.811, 23.056], [12.046, -14.35, 23.056], [14.442, -13.888, 23.056], [11.247, -16.656, 23.056], [13.644, -16.195, 23.056], [16.04, -15.733, 23.056], [11.247, -10.199, 23.056], [15.241, -18.04, 23.056], [15.241, -11.582, 23.056]]}, "structure_relaxed_by_DFT": {"cell_angstrom": [[1.598, -8.302, 0.0], [7.989, -2.767, 0.0], [0.0, 0.0, 28.556]], "elements": ["S", "S", "S", "S", "S", "S", "S", "Ti", "Ti", "Ti", "Ti", "Ti", "Ti", "Ti", "C", "C", "C", "C", "C", "C", "C", "Ti", "Ti", "Ti", "Ti", "Ti", "Ti", "Ti", "S", "S", "S", "S", "S", "S", "S", "Ti", "Ti", "Ti", "Ti", "Ti", "Ti", "Ti", "C", "C", "C", "C", "C", "C", "C", "Ti", "Ti", "Ti", "Ti", "Ti", "Ti", "Ti", "Co", "Co", "Co", "Co", "Co", "Co", "Co", "Co", "Co", "Co", "Co", "Co", "Co", "Co", "Co", "Co", "Co", "Co", "Co", "Co", "Co", "Co", "Co", "Co", "Co", "Co", "Co", "Co", "Co", "Co", "Co", "Co", "Co", "Co", "Co", "Co", "Co", "Co", "Co", "Co", "Co", "Co", "Co", "Co", "Co", "Co", "Co", "Co"], "positions_angstrom": [[6.39, -7.38, 5.5], [3.195, -7.38, 5.5], [4.793, -4.612, 5.5], [1.597, -4.612, 5.5], [3.195, -1.845, 5.5], [7.988, -4.612, 5.5], [7.988, -10.147, 5.5], [4.792, -6.457, 7.004], [1.597, -6.457, 7.004], [3.194, -3.69, 7.004], [7.988, -6.457, 7.004], [1.597, -0.922, 7.004], [6.39, -3.69, 7.004], [6.39, -9.224, 7.004], [7.988, -8.302, 8.258], [4.793, -8.302, 8.258], [6.391, -5.534, 8.258], [3.195, -5.534, 8.258], [4.793, -2.767, 8.258], [1.597, -2.767, 8.258], [9.586, -11.069, 8.258], [6.391, -7.38, 9.351], [3.196, -7.38, 9.351], [4.793, -4.612, 9.351], [1.598, -4.612, 9.351], [3.196, -1.845, 9.351], [7.989, -4.612, 9.351], [7.989, -10.147, 9.351], [4.79, -6.459, 11.055], [1.602, -6.458, 11.053], [3.195, -3.69, 11.05], [7.988, -6.457, 11.05], [1.598, -0.918, 11.054], [6.392, -3.69, 11.049], [6.39, -9.223, 11.05], [6.389, -7.384, 12.746], [3.197, -7.378, 12.762], [4.793, -4.615, 12.736], [1.601, -4.608, 12.743], [3.193, -1.841, 12.736], [7.986, -4.609, 12.743], [7.991, -10.146, 12.732], [7.982, -8.302, 13.857], [4.793, -8.304, 13.884], [6.394, -5.528, 13.86], [3.197, -5.535, 13.88], [4.795, -2.768, 13.836], [1.601, -2.771, 13.862], [-0.003, 0.003, 13.874], [4.819, -6.442, 14.988], [1.568, -6.442, 14.978], [3.211, -3.671, 14.973], [7.987, -6.456, 14.965], [1.59, -0.95, 14.982], [6.371, -3.684, 14.977], [6.406, -9.25, 14.978], [9.948, -9.801, 17.305], [11.573, -11.54, 17.327], [13.917, -11.041, 17.221], [10.759, -13.875, 17.172], [13.132, -13.369, 17.161], [15.552, -12.988, 17.156], [12.272, -15.773, 17.203], [14.658, -15.279, 17.166], [9.181, -12.075, 17.195], [13.866, -17.562, 17.345], [16.276, -17.081, 17.18], [9.919, -16.218, 17.167], [8.838, -10.669, 19.217], [10.457, -12.509, 19.216], [12.881, -12.052, 19.232], [9.659, -14.806, 19.164], [12.066, -14.339, 19.174], [14.454, -13.881, 19.17], [11.247, -16.651, 19.214], [13.652, -16.16, 19.233], [16.04, -15.718, 19.178], [11.252, -10.196, 19.309], [15.262, -18.027, 19.234], [15.254, -11.59, 19.178], [9.924, -9.733, 21.274], [11.522, -11.578, 21.274], [13.918, -11.116, 21.274], [10.723, -13.884, 21.274], [13.12, -13.423, 21.274], [15.516, -12.961, 21.274], [12.321, -15.729, 21.274], [14.717, -15.268, 21.274], [9.125, -12.039, 21.274], [13.918, -17.574, 21.274], [16.315, -17.112, 21.274], [9.924, -16.19, 21.274], [8.859, -10.655, 23.278], [10.457, -12.5, 23.278], [12.853, -12.039, 23.278], [9.658, -14.806, 23.278], [12.054, -14.345, 23.278], [14.451, -13.884, 23.278], [11.256, -16.651, 23.278], [13.652, -16.19, 23.278], [16.049, -15.729, 23.278], [11.256, -10.194, 23.278], [15.25, -18.035, 23.278], [15.25, -11.578, 23.278]]}, "run_times": ["search of a film's placings with PET-MAD (104 atoms): 55 s on 16 vCPUs (AMD EPYC).", "r²SCAN+rVV10 relaxation of a slab (104 atoms): 631 s on 60 vCPUs (AMD EPYC).", "r²SCAN+rVV10 relaxation of a slab, 4 runs (48 to 56 atoms): 62 to 386 s each on 16 vCPUs (AMD EPYC, Intel Xeon)."]}